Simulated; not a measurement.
{"material": "amorphous SiO₂/largely crystalline HfO₂ with an oxide layer of 50% Be and 50% Mg", "family": "dipole layers between amorphous silica and largely crystalline hafnia", "design": {"dopant": "Mg", "codopant": "Be", "share": 50}, "added_cations_1e14_per_cm2": {"Be": 3.63, "Mg": 3.63}, "method": "Learned potentials made this structure. NEP89 quenched the two films, and PET-MAD relaxed them, and then, with every mass set to 25 u, melted the middle of the stack at 5000 K, held it at 3200 K for 4.5 ps, cooled it to 1400 K in 9 ps and then to 100 K, and relaxed it. r²SCAN at 500 eV (PAW, Γ point, dipole correction) then relaxed it for up to 12 steps, towards 0.12 eV/Å. Atoms tagged 0 stayed where the potentials put them, and those tagged 2 moved as one body. The undoped stacks' and crystalline oxides' values were calculated beforehand in the DFT code, with the same PAW files. A threshold shift is the vacuum step of a blank, which is the same stack with a layer of HfO₂, less this stack's.", "check_against_measurements": "This method missed its check: for six elements, differences between mean shifts were 0.32 V off, where 0.25 was allowed and predicting no change gives 0.44. That supports a large change's direction, and not its size. The other quantities are unchecked. No measured shift was compared for Be.", "limits": "There is no silicon channel, gate metal or fixed charge, and the layer was put at the interface by hand. The potentials have no explicit long-range electrostatics. PET-MAD's energies favour large dipoles more than r²SCAN's do, so it probably exaggerates differences between layers. The slab's free faces can set its gap. The melt's height is fixed by an assumed volume for each oxide, which the added thickness mostly repeats.", "note": "This is one small glass. Its step scatters from glass to glass by 0.6 to 1.2 V, depending on the layer, so only the mean of many is a prediction. A state's shares are as the DFT code divides it among the atoms, and another division would give other shares.", "zero_of_the_shifts": "The blank only adds HfO₂ to HfO₂, which should shift nothing, yet its vacuum step lies 0.26 ± 0.05 V from that of the stack with no layer, for an unknown cause. So the zero of these shifts is unsure by about that much, and those from the blank were mostly more negative than the measured ones. This layer's mean shift is negative from the blank and positive from the stack with no layer, so the calculation doesn't show which way it moves a threshold.", "threshold_shift_of_all_cells_V": {"mean": -0.134, "standard_error": 0.073, "cells": 125, "mean_from_the_stack_with_no_layer": 0.137}, "r2SCAN": {"vacuum_step_hafnia_less_silica_eV": 0.033, "slab_gap_eV": 4.082, "highest_filled_state_shares": {"Si": 0.0, "O": 0.96, "Hf": 0.04, "Mg": 0.0, "Be": 0.0}, "lowest_empty_state_shares": {"Si": 0.25, "O": 0.63, "Hf": 0.06, "Mg": 0.05, "Be": 0.01}, "threshold_shift_V": -1.561, "largest_force_left_eV_per_angstrom": 0.075, "dopants": {"Be": {"effective_coordination_number": 3.13, "oxygen_bond_angstrom": 1.542, "share_of_its_oxygens_on_Si": 0.92, "share_of_its_oxygens_on_Hf": 0.08}, "Mg": {"effective_coordination_number": 4.3, "oxygen_bond_angstrom": 2.023, "share_of_its_oxygens_on_Si": 0.65, "share_of_its_oxygens_on_Hf": 0.65}}, "Si_O_Si_bridges": 36, "oxygens_on_one_Si": 25, "O_O_bonds": 0}, "structure_from_the_learned_potentials": {"cell_angstrom": [10.5, 10.5, 28.0], "elements": "Si O O O O O O O O O Si O Si O O Si Si Si O O O O Si O O O O O Si O O Si O O O Si Si O O O O O O O O Si O Si O O Si Si Si O Si Si Si Si O O Si O O Si O O O Si O O Si O O O Hf Hf Hf O O Hf Hf O O O O Hf O O O Hf O O Hf O O O Hf O O Hf Hf Hf O Hf O O O O Hf O Hf O O O Hf Hf O O O O Hf O Hf O Hf O O O O Hf O O O O O O O Hf O O O O Hf Hf O O O O Mg Be O Mg Be O Be Mg O Mg Be O", "tags": "1011111110001011000010010010010011111100010010001011111110001100110001112112111111112222111212121212212112212222211121222121221212221121112112221111111111111111", "positions_angstrom": [[6.421, 3.978, 13.396], [1.604, 3.578, 8.76], [9.129, 1.53, 9.779], [1.807, 5.371, 10.749], [8.535, 3.853, 10.591], [8.034, 9.666, 9.956], [7.129, 0.306, 12.461], [6.02, 4.61, 10.187], [5.711, 9.26, 10.855], [5.848, 6.997, 9.123], [1.526, 3.075, 7.227], [8.261, 9.441, 5.496], [9.464, 2.56, 10.993], [1.726, 1.472, 7.162], [7.173, 5.165, 12.461], [10.27, 7.205, 14.243], [8.939, 3.014, 6.142], [4.393, 4.19, 7.169], [9.164, 0.213, 7.619], [5.529, 4.785, 6.111], [1.839, 0.784, 9.878], [5.599, 0.946, 6.325], [9.341, 0.075, 6.002], [9.16, 9.79, 12.181], [7.541, 5.536, 7.68], [2.897, 3.779, 6.564], [4.98, 4.524, 13.829], [0.413, 10.182, 5.74], [8.28, 0.438, 8.94], [5.839, 6.672, 18.824], [4.138, 5.215, 8.402], [7.196, 8.347, 6.128], [4.23, 6.372, 10.944], [7.243, 8.101, 12.407], [0.641, 9.057, 10.596], [0.19, 9.208, 12.152], [1.749, 9.713, 9.61], [6.169, 2.743, 12.37], [1.435, 9.415, 7.98], [3.192, 10.084, 6.092], [8.231, 4.339, 5.439], [0.481, 3.08, 11.029], [5.116, 2.912, 7.865], [6.744, 0.899, 8.654], [8.053, 6.38, 10.062], [7.1, 5.345, 6.121], [7.702, 2.66, 7.166], [7.386, 6.855, 8.624], [3.19, 9.089, 10.172], [7.171, 6.848, 5.441], [1.718, 3.851, 10.346], [4.948, 5.796, 9.651], [4.244, 1.428, 15.306], [4.428, 0.988, 10.53], [4.558, 9.966, 9.949], [7.536, 5.035, 10.855], [7.518, 9.499, 11.535], [1.708, 10.411, 6.723], [7.702, 8.119, 7.658], [9.097, 1.572, 5.35], [6.794, 5.852, 17.789], [0.479, 9.697, 19.071], [4.488, 10.1, 8.32], [6.295, 1.896, 7.463], [0.172, 7.69, 12.75], [1.016, 10.232, 13.112], [5.653, 8.899, 6.146], [4.717, 10.113, 6.711], [10.487, 3.394, 6.653], [3.106, 3.059, 10.773], [4.146, 5.913, 14.143], [5.329, 7.056, 13.89], [4.549, 6.045, 22.649], [4.239, 8.08, 16.991], [0.888, 1.103, 14.608], [5.988, 9.548, 21.123], [3.906, 3.85, 18.015], [6.801, 9.032, 15.348], [4.725, 2.669, 16.308], [4.798, 0.574, 18.335], [3.837, 7.732, 18.826], [4.172, 0.203, 16.404], [5.859, 2.331, 18.759], [8.265, 5.604, 18.409], [2.108, 6.047, 22.598], [0.738, 2.547, 21.117], [9.8, 9.547, 22.649], [4.873, 0.798, 20.831], [5.46, 1.186, 14.319], [9.381, 4.124, 15.246], [10.442, 5.04, 16.692], [10.122, 7.797, 20.835], [8.399, 9.973, 15.984], [4.874, 7.796, 20.836], [5.942, 4.514, 17.465], [10.124, 4.298, 20.833], [7.321, 7.36, 14.405], [2.108, 2.547, 22.591], [0.394, 5.994, 19.024], [8.654, 4.295, 22.226], [5.991, 2.547, 21.128], [9.831, 4.324, 18.496], [9.8, 6.046, 22.649], [10.318, 7.934, 18.505], [3.264, 1.994, 18.605], [4.874, 4.296, 20.835], [2.149, 0.794, 20.636], [7.072, 0.716, 16.934], [0.739, 6.048, 21.123], [2.108, 9.55, 22.596], [3.402, 4.294, 22.223], [7.359, 2.55, 22.605], [7.402, 4.292, 20.642], [9.268, 0.616, 14.612], [6.751, 2.67, 16.898], [1.928, 5.89, 16.702], [7.401, 0.802, 20.642], [5.683, 9.402, 18.939], [7.4, 7.796, 20.641], [4.549, 9.546, 22.647], [3.402, 0.795, 22.221], [0.265, 2.983, 14.644], [5.988, 6.046, 21.125], [8.675, 3.264, 17.028], [3.403, 7.795, 22.224], [7.358, 9.55, 22.596], [9.135, 2.023, 12.442], [2.152, 4.298, 20.637], [3.09, 9.866, 18.62], [8.653, 7.796, 22.225], [9.802, 2.545, 22.646], [10.122, 0.796, 20.831], [6.962, 6.663, 16.372], [2.288, 3.926, 17.034], [4.549, 2.544, 22.65], [0.418, 2.546, 18.941], [1.214, 0.32, 16.502], [1.552, 0.882, 18.478], [7.359, 6.048, 22.598], [2.828, 1.573, 14.582], [8.856, 8.728, 17.483], [2.151, 7.796, 20.641], [0.738, 9.547, 21.121], [8.654, 0.796, 22.226], [1.583, 7.819, 17.543], [9.142, 5.95, 14.246], [3.578, 5.813, 15.62], [2.99, 6.211, 13.098], [6.14, 8.407, 17.166], [2.966, 1.548, 10.445], [3.301, 5.823, 18.441], [2.721, 9.299, 16.643], [6.144, 1.308, 13.018], [7.339, 3.638, 14.726], [8.73, 0.666, 13.014], [5.273, 7.708, 12.005], [9.188, 8.325, 14.794], [5.07, 2.847, 10.753], [2.83, 6.009, 11.629], [1.024, 6.876, 15.132]]}, "structure_after_r2SCAN": {"cell_angstrom": [10.5, 10.5, 28.0], "elements": "Si O O O O O O O O O Si O Si O O Si Si Si O O O O Si O O O O O Si O O Si O O O Si Si O O O O O O O O Si O Si O O Si Si Si O Si Si Si Si O O Si O O Si O O O Si O O Si O O O Hf Hf Hf O O Hf Hf O O O O Hf O O O Hf O O Hf O O O Hf O O Hf Hf Hf O Hf O O O O Hf O Hf O O O Hf Hf O O O O Hf O Hf O Hf O O O O Hf O O O O O O O Hf O O O O Hf Hf O O O O Mg Be O Mg Be O Be Mg O Mg Be O", "tags": "1011111110001011000010010010010011111100010010001011111110001100110001112112111111112222111212121212212112212222211121222121221212221121112112221111111111111111", "positions_angstrom": [[6.191, 4.003, 13.258], [1.604, 3.578, 8.76], [9.12, 1.548, 9.747], [1.707, 5.423, 10.664], [8.466, 3.853, 10.591], [7.971, 9.648, 9.898], [6.998, 0.334, 12.353], [5.982, 4.632, 10.142], [5.63, 9.279, 10.796], [5.848, 6.997, 9.123], [1.526, 3.075, 7.227], [8.261, 9.441, 5.496], [9.419, 2.577, 10.967], [1.726, 1.472, 7.162], [7.035, 5.193, 12.413], [10.055, 7.271, 14.127], [8.939, 3.014, 6.142], [4.393, 4.19, 7.169], [9.164, 0.213, 7.619], [5.529, 4.785, 6.111], [1.755, 0.801, 9.898], [5.599, 0.946, 6.325], [9.341, 0.075, 6.002], [9.004, 9.787, 12.105], [7.541, 5.536, 7.68], [2.897, 3.779, 6.564], [4.71, 4.524, 13.558], [0.413, 10.182, 5.74], [8.28, 0.438, 8.94], [5.511, 6.735, 18.574], [4.138, 5.215, 8.402], [7.196, 8.347, 6.128], [4.137, 6.406, 10.882], [7.085, 8.097, 12.31], [0.513, 9.064, 10.508], [0.028, 9.21, 12.058], [1.67, 9.735, 9.607], [6.071, 2.764, 12.219], [1.435, 9.415, 7.98], [3.192, 10.084, 6.092], [8.231, 4.339, 5.439], [0.423, 3.121, 11.016], [5.116, 2.912, 7.865], [6.744, 0.899, 8.654], [8.053, 6.377, 10.053], [7.1, 5.345, 6.121], [7.702, 2.66, 7.166], [7.386, 6.855, 8.624], [3.11, 9.12, 10.176], [7.171, 6.848, 5.441], [1.661, 3.888, 10.337], [4.921, 5.824, 9.641], [3.95, 1.468, 15.055], [4.34, 1.014, 10.508], [4.473, 9.997, 9.935], [7.482, 5.051, 10.838], [7.386, 9.496, 11.462], [1.708, 10.411, 6.723], [7.702, 8.119, 7.658], [9.097, 1.572, 5.35], [6.497, 5.883, 17.614], [0.135, 9.765, 18.82], [4.488, 10.1, 8.32], [6.295, 1.896, 7.463], [-0.019, 7.689, 12.622], [0.853, 10.227, 13.005], [5.653, 8.899, 6.146], [4.717, 10.113, 6.711], [10.487, 3.394, 6.653], [3.037, 3.093, 10.784], [3.932, 5.917, 14.012], [5.15, 7.026, 13.799], [4.137, 6.102, 22.4], [3.874, 8.099, 16.728], [0.617, 1.188, 14.413], [5.576, 9.605, 20.873], [3.616, 3.898, 17.812], [6.538, 9.044, 15.171], [4.458, 2.678, 16.079], [4.48, 0.635, 18.059], [3.434, 7.829, 18.575], [3.836, 0.235, 16.131], [5.497, 2.407, 18.551], [7.959, 5.626, 18.233], [1.695, 6.104, 22.348], [0.325, 2.604, 20.868], [9.388, 9.604, 22.4], [4.461, 0.855, 20.582], [5.134, 1.179, 14.042], [9.117, 4.167, 15.092], [10.167, 5.113, 16.492], [9.71, 7.854, 20.585], [8.071, 10.03, 15.853], [4.462, 7.853, 20.586], [5.65, 4.55, 17.266], [9.711, 4.355, 20.584], [7.138, 7.354, 14.291], [1.695, 2.604, 22.341], [0.084, 6.046, 18.795], [8.241, 4.352, 21.977], [5.578, 2.604, 20.878], [9.536, 4.368, 18.286], [9.388, 6.103, 22.399], [10.022, 7.983, 18.291], [2.951, 2.038, 18.365], [4.461, 4.353, 20.585], [1.737, 0.852, 20.386], [6.696, 0.755, 16.757], [0.326, 6.105, 20.874], [1.695, 9.608, 22.346], [2.989, 4.351, 21.974], [6.946, 2.606, 22.356], [6.989, 4.349, 20.393], [8.998, 0.652, 14.51], [6.463, 2.729, 16.716], [1.676, 5.918, 16.537], [6.989, 0.859, 20.393], [5.285, 9.431, 18.686], [6.988, 7.854, 20.392], [4.136, 9.603, 22.397], [2.989, 0.852, 21.971], [0.015, 3.073, 14.491], [5.575, 6.102, 20.875], [8.404, 3.286, 16.846], [2.99, 7.852, 21.975], [6.946, 9.607, 22.346], [9.098, 1.986, 12.391], [1.739, 4.355, 20.387], [2.752, 9.942, 18.351], [8.24, 7.853, 21.976], [9.389, 2.602, 22.397], [9.71, 0.853, 20.582], [6.71, 6.663, 16.189], [1.971, 3.952, 16.861], [4.136, 2.601, 22.4], [0.069, 2.586, 18.708], [0.909, 0.389, 16.265], [1.238, 0.944, 18.25], [6.946, 6.105, 22.348], [2.538, 1.689, 14.339], [8.537, 8.767, 17.304], [1.738, 7.853, 20.391], [0.326, 9.604, 20.872], [8.242, 0.853, 21.976], [1.334, 7.863, 17.414], [8.952, 6.004, 14.114], [3.362, 5.713, 15.476], [2.795, 6.363, 12.989], [5.776, 8.392, 16.948], [2.876, 1.576, 10.479], [2.997, 5.866, 18.241], [2.376, 9.343, 16.366], [5.957, 1.324, 12.838], [7.048, 3.668, 14.611], [8.554, 0.66, 12.931], [5.093, 7.772, 11.975], [8.968, 8.385, 14.662], [4.99, 2.875, 10.613], [2.706, 6.102, 11.53], [0.828, 7.02, 15.017]]}, "run_times": ["melt and quench of 2 cells with the learned potential PET-MAD, 64 runs (160 atoms): 2,148 to 7,943 s each on 4 vCPUs (AMD EPYC, Intel Xeon).", "r²SCAN relaxation, 126 runs (160 atoms): 101 to 791 s each on 16 vCPUs (AMD EPYC, Intel Xeon).", "HSE06 single point, 4 runs (160 atoms): 426 to 880 s each on 16 vCPUs (AMD EPYC, Intel Xeon)."]}